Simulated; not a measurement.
{"formula": "KBeScF6", "space_group": "P2_1/m", "property": "refractive index and optical absorption", "method": {"name": "r²SCAN by independent particles, moved to HSE06's gap, without excitons, local fields, phonons or spin–orbit coupling", "program": "dft", "known_error": "In our tests on 54 crystals with direct gaps over 1.2 eV, it missed the refractive index measured below the gap by 3% on average, while Abbe numbers were about a quarter too high, and absorption near the edge was often only half the measured."}, "notes": ["The onsets rest on HSE06's gap, which is too narrow in such halides, and leave out excitons, which lower a real edge and so take back part of that error. In our tests on five, that gap lay from 1.5 eV under the measured edge of absorption to 0.3 above it.", "Coordinates of k are in the reciprocal axes of the conventional cell.", "The remaining notes are on the crystal's structure and ground state.", "The gap of a halide in r²SCAN is typically 25 to 35% too narrow, by our tests."], "values": {"refractive_index_at_long_wavelengths": 1.47, "electronic_permittivity": 2.17, "refractive_index_at_589_nm": 1.48, "refractive_index_at_589_nm_by_polarisation": {"nearly perpendicular to the bc plane": 1.47, "at 10° from c": 1.48, "along b": 1.49}, "birefringence_at_long_wavelengths": 0.022, "birefringence_at_589_nm": 0.023, "abbe_number": 96, "onset_of_direct_absorption_at_1_per_μm_eV": 8.89, "onset_above_band_gap_eV": 0.21, "onset_of_direct_absorption_at_10_per_μm_eV": 9.42, "direct_absorption_at_589_nm_per_μm": 0, "efficiency_of_an_ideal_solar_cell_0.5_μm_thick_by_direct_absorption_percent": 0.0}, "structure": {"cell": {"a": 6.322, "b": 5.476, "c": 6.654, "beta": 113.23}, "sites": [["K", "2e", 0.0648, 0.25, 0.2033], ["Be", "2e", 0.7666, 0.25, 0.54], ["Sc", "2e", 0.3954, 0.25, 0.8256], ["F", "2e", 0.5536, 0.25, 0.5942], ["F", "2e", 0.988, 0.25, 0.752], ["F", "4f", 0.2315, 0.5226, 0.6002], ["F", "4f", 0.3321, 0.4992, 0.0387]], "relaxed_in": "r²SCAN", "starting_structure": "a guess, made by putting other elements into another crystal's structure, and relaxing or resizing it with learned potentials"}, "ground_state": {"method": "r²SCAN", "program": "dft", "energy_above_hull_meV_per_atom": 0, "magnetic_order": "none"}, "notes_on_the_results": {"notes": ["Every transition is moved up by 1.87 eV, which makes the least direct gap 8.68 eV, as in HSE06. That is also its band gap.", "The transition across r²SCAN's least direct gap, at the zone-boundary point k = (0.5, 0, −0.5), is forbidden or nearly so: its Kane energy 2|p|²/m is under 0.01 eV. The first transition at that point whose mean Kane energy is 1 eV or more lies 0.90 eV higher.", "Some polarisation reaches 1 per μm at 8.87 eV, and at 8.99 eV all of them do, a spread of 0.12 eV. The first polarisation lies at 9° from c and the last perpendicular to the bc plane, 83° apart.", "Up to 16 eV, the mean ε₂, smoothed by 0.1 eV, has peaks of 2.2 at 10.9 eV, 1.9 at 12.0 eV and 1.4 at 14.6 eV."]}, "run_times": {"this_property": ["HSE06 single point with band energies (18 atoms, 24 k-points, bands at 4 k-points): 21 s on 16 vCPUs (Intel Xeon).", "r²SCAN single point with independent-particle optics (18 atoms, 72 k-points, 36-point k-mesh for the optics, 129 bands, k·p interpolation between the k-points): 78 s on 4 vCPUs (Intel Xeon).", "r²SCAN single point with independent-particle optics (18 atoms, 72 k-points, 1 k-point for the optics, 48 empty bands): 31 s on 4 vCPUs (Intel Xeon).", "Together these used 13 vCPU-minutes."]}}